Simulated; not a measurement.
{"subject": "Diffusion of one Cu adatom on Co(0001) with Si in a quarter of its top layer", "series": ["Adatoms on Co(0001) with Si in a quarter of its top layer, in which the adatom changes", "Cu adatoms on Co(0001), with a solute in a quarter of its top layer, in which the solute changes"], "substrate": "The cell has Co₆₀Si₄ and one adatom, in 10.06 × 10.06 Å at 60°, and is 22.0 Å high. It was cut from the hcp crystal (a = 2.516 Å in RPBE, and r²SCAN+rVV10's c/a of 1.626), with close-packed rows along x, and its lowest 32 atoms are held. The added element's arrangement is a chosen model, p(2×2), and wasn't compared with others, such as mixed, clustered or misfitted ones. In RPBE the slab's moments of over 0.3 μB are all parallel. The clean slab was relaxed in each semilocal method, also from one random shake, which found nothing lower by over 0.02 eV. No other reconstruction was tried, whatever the real face does.", "method": {"RPBE": "Plane-wave PAW in the DFT code, with a cutoff of 420 eV (the middle of a smooth one), 3 × 3 k-points centred on Γ, Gaussian smearing of 0.15 eV extrapolated to zero, and a dipole correction. Spin is collinear, with a free moment. Each site and saddle is converged to 0.03 eV/Å on DFT's own forces, and each saddle's DFT curvature along its path is negative or nearly zero, unless a doubt says otherwise. Forces had an SCF tolerance of 1e-6 eV an atom, which is looser than the default. Each energy had the default, and the program's search for lower electronic states. In a magnetic slab that search keeps the order of the slab's moments.", "r²SCAN+rVV10": "Converged in the same way at its own lattice constant (-2.1%), with a cutoff of 510 eV. RPBE's points didn't give its barriers, so it had a search of its own, from those paths.", "search": "The learned potential PET-OMat-S v1.0.0, corrected to this case's 15 RPBE points, proposed the structures. From 10 unlike places it found 4 sites and traced 2 paths between sites, and 6 exchanges with one surface atom, of which DFT followed the lowest if it came within about 0.6 eV of the hops. Every energy here is DFT's, but which sites a saddle joins, and the stability of each point in other directions, rest on that corrected potential. An exchange that DFT didn't follow can still end far below the adatom's lowest site.", "left_out": "The energies have no zero-point or thermal part, and no spin–orbit coupling. The cell is neutral, and the surface has no defects but those named."}, "known_errors": ["No measurement on a strained, capped, alloyed or partly covered metal was compared. Against 87 measured barriers on flat faces, mostly of metals, r²SCAN+rVV10's median error is 26% (0.08 eV), more often too high than too low, which misses our mark of 20%. Between cases that share an adatom or a substrate and differ by over 0.1 eV, it has the right order in 169 of 186 pairs, with a mean error of 47% of the mean difference. The measurements have errors too, and those of different laboratories sometimes differ severalfold. On the 67 that all three have, the median errors are 25% in r²SCAN+rVV10, 26% in PBEsol and 19% in RPBE.", "Against 26 measured adsorption energies of metal atoms, nearly all on metals, r²SCAN+rVV10's median error is 26% (0.53 eV; always guessing the measured median gives 15%), and it binds too strongly in 21. That misses our mark of 10%.", "A harder search from other starts, begun on another potential, was made for 24 random cases of this sort. It changed none of 31 barriers by over 0.03 eV, and 2 more had a value in only one of the searches. Rearranged structures are only met by chance, and it met one over 0.1 eV below the usual search's lowest in 1 of those cases. In one its lowest site was 1.6 eV (20%) higher.", "In 15 random cases on flat metals, two more layers with a finer k-mesh and more vacuum changed barriers by a mean of 0.01 eV (2% of their mean size) and at most 0.03 eV, and adsorption energies by a mean of 0.04 eV (1% or less of their mean size) and at most 0.14 eV. In 1 case the larger cell gave no barrier. In one more the two cells' lowest sites were unlike structures, 2.8 eV apart.", "In 11 random cases on flat metals, a wider cell changed barriers by a mean of 0.01 eV (3% of their mean size) and at most 0.07 eV, and adsorption energies by a mean of 0.04 eV (1% of their mean size) and at most 0.11 eV. In one more the two cells' lowest sites were unlike structures, 1.1 eV apart."], "meanings": "An adsorption energy is from the clean slab and the free atom, and is negative where the atom binds. A barrier for hopping is the highest saddle on the lowest route that was found from the adatom's lowest site to a copy of it, less that site's energy. A structure counts as rearranged, and not as a site, if an atom of the slab has left its place, or if the adatom lies over 2 Å below where it would touch the slab from above (by covalent radii).", "energies_eV": {"barrier for hopping, in the easiest direction": {"RPBE": 0.088, "r²SCAN+rVV10": 0.144}, "adsorption energy": {"RPBE": -2.368, "r²SCAN+rVV10": -3.009}}, "rates_per_second": {"about": "At 25, 100, 250 and 400 °C, for crossing one copy of that saddle from the site that its barrier counts from, by transition-state theory with no tunnelling or recrossing. Every method takes RPBE's prefactors, which treat the adatom alone, on a held slab, as a quantum harmonic oscillator. The prefactors haven't been checked against measurements, and an error of 0.1 eV in a barrier changes a rate 49-fold at 25 °C and 5.6-fold at 400 °C.", "hopping, in the easiest direction": {"prefactor": "1.7e12, 1.7e12, 1.7e12, 1.7e12 (from vibrations of 2.2, 2.2 and 5.1 THz at the site, and 2.8 and 5.2 THz across the saddle)", "RPBE": "5.4e10, 1.1e11, 2.4e11, 3.6e11", "r²SCAN+rVV10": "6.1e9, 1.9e10, 6.8e10, 1.4e11"}}, "routes_in_RPBE": {"barrier for hopping, in the easiest direction": "Routes of this height span the whole plane. On the corrected potential one of them has 4 moves, of 1.5, 1.4, 1.4 and 1.5 Å, and advances by (-2.5, -4.3) Å."}, "sites_and_saddles_in_RPBE": {"lowest site": {"place": "an hcp hollow (above an atom of the second layer)", "nearest_neighbours_A": "3 Co at 2.45", "height_over_the_clean_slab's_outermost_atom_A": 1.94, "most_displaced_atom_of_the_slab": "Co, by 0.04 Å", "adatom's_Bader_charge_e": 0.03, "adatom's_Hirshfeld_moment_muB_along_the_top_layer's": 0.11, "change_in_the_work_function_eV": -0.41, "atoms_around_the_adatom_A": "Cu 0.00 0.00 0.00; Co 1.27 -0.73 -1.96; Co 0.00 1.47 -1.96; Co -1.27 -0.73 -1.96; Si 2.51 1.45 -1.95; Si 0.00 -2.90 -1.95; Si -2.51 1.45 -1.95; Co 0.00 0.00 -3.98"}, "saddle of the hop": {"energy_over_the_lowest_site_eV": 0.088, "place": "a bridge", "nearest_neighbours_A": "2 Co at 2.38", "height_over_the_clean_slab's_outermost_atom_A": 1.92, "most_displaced_atom_of_the_slab": "Co, by 0.08 Å", "adatom's_Bader_charge_e": 0.04, "adatom's_Hirshfeld_moment_muB_along_the_top_layer's": 0.06, "change_in_the_work_function_eV": -0.4, "adatom's_rough_share_of_the_motion_along_the_path": 0.96, "atoms_around_the_adatom_A": "Cu 0.00 0.00 0.00; Co 0.74 1.08 -1.99; Co -0.57 -1.18 -1.99; Si -1.76 1.02 -1.88; Co 1.93 -1.11 -1.91; Co -0.55 3.24 -1.97; Co -3.08 -1.14 -1.97; Si 3.23 1.05 -1.93; Si 0.70 -3.32 -1.93; Co 0.70 -0.41 -3.97"}}, "in_the_other_searches": {"r²SCAN+rVV10": {"lowest site": {"place": "an hcp hollow (above an atom of the second layer)", "nearest_neighbours_A": "3 Co at 2.38", "size_of_the_adatom's_moment_muB": 0.09}, "saddle of the easiest hop": {"place": "a bridge", "nearest_neighbours_A": "1 Si at 2.27, 1 Co at 2.28", "size_of_the_adatom's_moment_muB": 0.06}}}, "clean_surface": {"work_function_eV": {"RPBE": 4.63, "r²SCAN+rVV10": 4.66}, "top_layer's_d_band_centre_from_the_Fermi_level_eV": {"RPBE": {"Co": -1.38}}, "largest_Hirshfeld_moment_of_an_atom_muB": {"RPBE": 1.82, "r²SCAN+rVV10": 1.83}}, "free_atom": {"moment_muB": {"RPBE": 1.0, "r²SCAN+rVV10": 1.0}}, "run_times": ["r²SCAN+rVV10 relaxation of a bulk metal in the DFT code (2 atoms): 14 s on 8 vCPUs (AMD EPYC).", "r²SCAN+rVV10 relaxation of a clean slab (64 atoms): 299 s on 16 vCPUs (AMD EPYC).", "RPBE relaxation of a bulk metal in the DFT code (2 atoms): 13 s on 8 vCPUs (AMD EPYC).", "RPBE relaxation of a clean slab, 2 runs (64 atoms): 57 to 150 s each on 16 vCPUs (AMD EPYC).", "search for sites and paths on the learned potential PET-OMat-S v1.0.0 (65 atoms): 150 s on 8 vCPUs (Intel Xeon).", "RPBE single points that steer the search in the DFT code, 4 runs (65 atoms): 96 to 210 s each on 16 vCPUs (AMD EPYC, Intel Xeon).", "search for sites and paths on the learned potential PET-OMat-S v1.0.0, corrected to the DFT points so far, 4 runs (65 atoms): 78 to 206 s each on 8 vCPUs (AMD EPYC, Intel Xeon).", "RPBE points that settle a minimum, and its search for lower states, in the DFT code (65 atoms): 761 s on 16 vCPUs (Intel Xeon).", "RPBE points that settle a saddle, and its search for lower states, in the DFT code, 2 runs (65 atoms): 331 to 861 s each on 16 vCPUs (Intel Xeon, Intel Xeon 6975P-C).", "RPBE single point of a clean slab, with the search for lower states, in the DFT code (64 atoms): 350 s on 16 vCPUs (Intel Xeon).", "RPBE states of a free atom in the DFT code (1 atoms): 11 s on 8 vCPUs (AMD EPYC).", "RPBE single points for the adatom's vibrations in the DFT code, 2 runs (65 atoms): 289 to 480 s each on 16 vCPUs (AMD EPYC, Intel Xeon).", "r²SCAN+rVV10 single point of a clean slab, with the search for lower states, in the DFT code (64 atoms): 279 s on 16 vCPUs (AMD EPYC).", "r²SCAN+rVV10 states of a free atom in the DFT code (1 atoms): 30 s on 8 vCPUs (AMD EPYC).", "r²SCAN+rVV10 points that settle a minimum, and its search for lower states, in the DFT code (65 atoms): 923 s on 16 vCPUs (AMD EPYC 9755).", "r²SCAN+rVV10 points that settle a saddle, and its search for lower states, in the DFT code, 2 runs (65 atoms): 536 to 565 s each on 16 vCPUs (AMD EPYC).", "r²SCAN+rVV10 single points that steer the search in the DFT code, 2 runs (65 atoms): 199 to 258 s each on 16 vCPUs (AMD EPYC)."]}